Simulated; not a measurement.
{"formula": "AgCuS", "space_group": "Cmcm", "property": "dielectric response", "method": {"name": "r²SCAN perturbation theory, at 0 K", "program": "dft", "known_error": "In our tests against measurements, in r²SCAN, electronic permittivities over 5, in transition metals' compounds, were typically 16% too high (12 crystals), and static ones under 20 in those compounds were 13% off (10, mostly measured at room temperature)."}, "notes": ["In our tests on crystals that have gaps under 1.5 eV and no Pb or Bi, the electronic permittivity was up to 40% off.", "Our six compounds of Cu had electronic permittivities 15 to 38% too high.", "The indices and the reflectance, at normal incidence, hold well below the gap and above the vibrations, and the polarisability is by Clausius and Mossotti's relation. A single permittivity is a mean over directions, and the single index and the reflectance follow from the mean electronic permittivity. The principal indices are listed lowest first, and the birefringence is their spread.", "Tensors have x along a and y in the plane of a and b, and a Born tensor is that of the atom at its site's listed position, with a row for each direction of the field.", "The listed frequencies are harmonic, at Γ and transverse, with each degenerate set given once. Stability away from Γ wasn't calculated.", "The remaining notes are on the crystal's structure and ground state.", "r²SCAN puts Cu's and Ag's filled d levels too high, so such a compound's gap is typically 0.6 to 1.1 eV too narrow, and can close."], "caution": "Some of these results are doubtful; see the notes after them.", "values": {"static_permittivity": 12.7, "electronic_permittivity": 9.98, "ionic_permittivity": 2.76, "refractive_index": 3.16, "principal_refractive_indices": [2.934, 3.173, 3.356], "birefringence": 0.422, "reflectance_below_the_gap": 0.27, "electronic_polarisability_Å3_per_formula_unit": 9.84, "static_permittivity_tensor": [[12.7, 0, 0], [0, 14.4, 0], [0, 0, 11.1]], "electronic_permittivity_tensor": [[10.1, 0, 0], [0, 11.3, 0], [0, 0, 8.61]], "born_charges_e": [{"site": "Ag", "mean": 0.79, "tensor": [[0.49, 0, 0], [0, 0.8, 0.1], [0, 0.04, 1.06]]}, {"site": "Cu", "mean": 0.83, "tensor": [[1.1, 0, 0], [0, 1.34, 0], [0, 0, 0.05]]}, {"site": "S", "mean": -1.61, "tensor": [[-1.59, 0, 0], [0, -2.14, 0], [0, 0, -1.11]]}], "infrared_active_frequencies_cm-1": [35, 65, 66, 115, 155, 265, 288, 303], "permittivity_that_each_adds": [0.68, 0.28, 0.48, 0.0, 0.2, 0.4, 0.56, 0.15], "other_optical_frequencies_cm-1": [50, 53, 73, 91, 263, 270, 271], "highest_polar_longitudinal_frequency_cm-1": 311}, "structure": {"cell": {"a": 3.93, "b": 6.767, "c": 8.273}, "sites": [["Ag", "4a", 0, 0, 0], ["Cu", "4c", 0, 0.4708, 0.25], ["S", "4c", 0, 0.8072, 0.25]], "relaxed_in": "r²SCAN", "starting_structure": "a measured one from the Crystallography Open Database"}, "ground_state": {"method": "r²SCAN", "program": "dft", "energy_above_hull_meV_per_atom": 17, "magnetic_order": "none"}, "notes_on_the_results": {"notes": ["The k-mesh may be coarse for the vibrations. It wasn't refined further, since a small error in their forces would change the static permittivity by under 4%.", "The least direct gap is only 0.43 eV in r²SCAN, whose gaps are usually too narrow, so the electronic permittivity and the figures that grow with it may be too large. In our tests r²SCAN's ε∞ was 7% above measurement in GaAs, but 29% in Cu₂O, whose band edge has d states.", "Of the 2.76 that the ions add to the mean permittivity, 0.68 comes from the vibration at 35 cm⁻¹ (kinetic energy 96% Ag), 0.56 from that at 288 cm⁻¹ (74% S, 14% Ag and 12% Cu) and 0.48 from that at 66 cm⁻¹ (47% Ag, 32% Cu and 21% S). The polar vibrations' mean frequency, weighted by what each adds and taken over inverse squares, is 60 cm⁻¹.", "The lowest optical vibration's kinetic energy is 96% Ag, and the highest one's 74% S and 26% Ag.", "The structure's symmetry forbids piezoelectricity.", "The remaining notes are on the crystal's structure and ground state.", "The crystal's relaxation began in space group Cmc2_1 with 6 atoms in the primitive cell, and ended within 0.03 Å of the higher symmetry of space group Cmcm."]}, "run_times": {"this_property": ["r²SCAN DFPT Γ-point phonons, permittivity and Born charges with their ground state (6 atoms, 384 k-points, further k-points of its own for the field's response): 91 s on 16 vCPUs (AMD EPYC)."]}}